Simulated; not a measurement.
{"material": "amorphous Sb₁₈Ge₁₄Se₆₈", "family": "selector and phase-change alloys", "design": {"base": "Se", "second": "Ge", "second_percent": 14, "third": "Sb", "third_percent": 18, "fourth": null, "fourth_percent": 0}, "nominal_atomic_percent": {"Ge": 14.0, "Sb": 18.0, "Se": 68.0}, "method": "One cell of this glass, which learned potentials quenched from the melt and DFT then relaxed. One cell's values scatter about the glass's. The melts were cooled under a load, which was chosen to bring six trial glasses near their measured densities. So fast a quench leaves more disorder than a real glass has, and the composition may really crystallise or unmix. VASP then calculated the cells in r²SCAN+rVV10 at one k-point, without spin. A cell counts as relaxed if no force is over 0.15 eV/Å. A learned potential proposes how the ions follow a strain or a field, and directions in which it slides are pinned. That can leave one cell's modulus a fifth too high. The moduli are Voigt's averages, an upper bound. Neighbours are counted within 0.4 Å of the sum of their covalent radii but not across four-membered rings, and their means are over the atoms. The mean bond length averages each kind of bond's median. The formation energy is from the elements' crystals and molecules, whose runs had their own cutoff and k-meshes, with no correction. The electrons' responses are plain r²SCAN's. The spectrum is of independent electrons on a finer mesh, with the empty bands raised by HSE06's shift. Tauc's line is fitted where α is 100,000 to 400,000 per cm. The index is at 1550 nm, from that spectrum alone. The index leaves out the defects' absorption, below the Tauc gap or under 0.25 eV in r²SCAN. A nearly gapless cell's index can be a fifth from the others'.", "check_against_measurements": {"summary": "Against measurements on chalcogenide films and glasses, this method's mean error, and its root-mean-square error in a change, were: density 3% low and 4% (32 cases, and 1 with no value); Young's modulus 14% low and 20% (32 cases); index 7% high and 11% (18 cases); dielectric constant κ 4% high and 24% (8 cases, and 2 with no value); Tauc gap 22% low and 29% (27 cases). Over amorphous materials of all sorts, they were 1% high and 2% for 50 bond lengths, and 1% high and 13% for 53 coordination numbers. Between like materials the Tauc gap did no better than predicting no change. There were too few cases to judge dielectric constant κ. No formation energy or thermal conductivity was compared.", "properties": {"density": {"bar": "met", "least_change_taken_as_resolved": "10%"}, "Young's modulus": {"bar": "missed, with an error in a change of 20%, against a bar of 13% and 44% for predicting no change", "least_change_taken_as_resolved": "22%"}, "refractive index": {"bar": "missed, with an error in a change of 11%, against a bar of 3.5% and 22% for predicting no change", "least_change_taken_as_resolved": "13%"}, "mean bond length": {"bar": "missed, with an error in a change of 2.7% among films, against a bar of 2% and 22% for predicting no change", "least_change_taken_as_resolved": "4%"}, "mean coordination number": {"bar": "missed, with an error in a change of 13% (15% among films), against a bar of 10% and 69% for predicting no change", "least_change_taken_as_resolved": "17%"}}, "failed": {"Tauc gap, between like materials": "an error in a change of 29%, against a bar of 9% and 24% for predicting no change"}}, "atoms_in_the_cell": {"Ge": 14, "Sb": 18, "Se": 68}, "density_g_per_cm3": 4.758, "youngs_modulus_gpa": 16.91, "mean_coordination": 2.58, "mean_bond_length_angstrom": 2.508, "formation_energy_ev_per_atom": -0.162, "bulk_modulus_gpa": 14.899, "shear_modulus_gpa": 6.45, "failures": [], "structure_from_the_learned_potential": {"cubic_cell_side_angstrom": 14.373, "positions_angstrom": {"Ge": [[6.046, 1.052, 11.497], [11.332, 12.508, 11.008], [12.691, 2.811, 2.889], [5.645, 10.38, 6.991], [2.939, 7.405, 9.895], [11.059, 2.185, 6.459], [7.357, 5.836, 12.426], [12.978, 0.716, 11.817], [2.617, 12.218, 1.935], [5.68, 3.24, 5.563], [0.172, 5.228, 8.516], [2.512, 8.56, 1.124], [8.098, 4.64, 0.818], [2.78, 11.095, 9.031]], "Sb": [[0.479, 5.861, 1.562], [4.777, 0.05, 3.301], [11.866, 10.162, 4.561], [6.898, 0.221, 0.249], [2.33, 13.311, 12.124], [8.112, 8.636, 0.512], [2.044, 2.233, 6.711], [9.278, 0.931, 10.048], [9.655, 9.217, 11.433], [8.546, 11.684, 5.215], [1.059, 1.906, 0.962], [12.783, 8.046, 7.561], [8.836, 7.512, 8.086], [4.83, 4.169, 9.892], [13.731, 10.244, 1.525], [9.779, 11.848, 1.458], [9.348, 3.694, 3.869], [5.675, 6.741, 4.323]], "Se": [[12.458, 14.13, 9.696], [2.442, 5.036, 5.281], [8.057, 11.071, 13.949], [3.814, 5.949, 11.526], [8.158, 6.001, 2.826], [13.908, 9.951, 6.239], [0.572, 11.463, 11.565], [4.317, 6.812, 8.017], [0.638, 3.113, 3.346], [10.014, 4.164, 6.762], [9.496, 5.426, 13.421], [11.888, 13.458, 13.158], [13.187, 1.972, 7.423], [5.735, 9.018, 1.804], [2.993, 6.509, 2.133], [10.601, 7.68, 6.147], [1.409, 14.202, 7.55], [13.877, 0.05, 6.165], [10.91, 8.263, 13.686], [0.583, 7.179, 9.891], [3.623, 9.547, 10.661], [4.362, 9.282, 14.261], [11.752, 2.719, 12.331], [7.867, 1.876, 12.768], [5.988, 4.93, 14.164], [6.99, 8.141, 12.236], [6.789, 0.938, 9.27], [0.939, 4.196, 14.014], [7.264, 1.908, 4.591], [2.149, 13.962, 3.458], [10.453, 12.818, 6.81], [12.761, 12.15, 3.131], [9.004, 12.827, 10.631], [13.143, 4.374, 11.544], [8.304, 13.367, 3.315], [6.364, 12.549, 6.387], [0.898, 1.214, 12.032], [6.786, 8.903, 5.425], [0.631, 7.982, 14.183], [4.085, 3.956, 3.887], [12.919, 1.247, 1.123], [9.309, 9.686, 2.753], [11.676, 4.87, 2.748], [2.115, 10.074, 2.965], [12.397, 4.536, 9.259], [1.053, 12.542, 0.209], [8.649, 10.075, 8.575], [4.992, 12.277, 1.819], [4.919, 1.674, 1.212], [8.962, 2.553, 1.436], [1.759, 3.559, 9.001], [4.158, 2.415, 11.729], [11.907, 10.331, 10.4], [9.446, 0.498, 7.229], [11.717, 10.432, 14.077], [7.382, 4.672, 10.377], [3.64, 13.182, 9.607], [6.609, 5.299, 6.326], [14.038, 5.981, 6.346], [3.276, 10.4, 6.797], [6.363, 9.829, 9.219], [12.731, 8.289, 2.983], [4.55, 1.793, 7.089], [11.236, 1.346, 4.206], [5.651, 13.399, 12.621], [3.215, 7.181, 5.978], [10.342, 7.053, 10.175], [0.429, 11.175, 9.208]]}}, "structure_relaxed_by_dft": {"cubic_cell_side_angstrom": 14.413, "positions_angstrom": {"Ge": [[6.142, 1.036, 11.579], [11.377, 12.506, 11.058], [12.681, 2.969, 2.883], [5.709, 10.282, 7.003], [3.025, 7.398, 9.895], [11.071, 2.19, 6.606], [7.347, 5.832, 12.515], [12.91, 0.759, 11.823], [2.637, 12.326, 1.921], [5.685, 3.193, 5.569], [0.246, 5.261, 8.541], [2.542, 8.616, 1.078], [8.066, 4.731, 0.925], [2.841, 11.104, 9.023]], "Sb": [[0.559, 5.864, 1.563], [4.692, 0.144, 3.427], [11.944, 10.087, 4.475], [6.829, 0.215, 0.34], [2.376, 13.538, 12.025], [8.096, 8.848, 0.356], [2.027, 2.228, 6.73], [9.382, 0.824, 9.888], [9.686, 9.309, 11.28], [8.626, 11.596, 5.228], [0.926, 1.904, 0.872], [12.783, 7.974, 7.561], [8.883, 7.416, 8.045], [4.871, 4.118, 9.933], [13.806, 10.301, 1.415], [9.83, 11.89, 1.554], [9.338, 3.735, 3.997], [5.706, 6.644, 4.319]], "Se": [[12.485, 14.108, 9.704], [2.416, 5.089, 5.264], [8.126, 11.278, 13.985], [3.816, 5.903, 11.548], [8.167, 6.162, 2.872], [13.842, 9.951, 6.285], [0.738, 11.545, 11.604], [4.382, 6.777, 8.025], [0.603, 3.185, 3.282], [9.674, 3.84, 7.222], [9.48, 5.48, 13.553], [11.951, 13.463, 13.196], [13.215, 2.017, 7.541], [5.79, 9.157, 1.711], [3.121, 6.567, 2.012], [10.66, 7.536, 6.109], [1.388, 14.271, 7.639], [13.889, 0.091, 6.233], [10.739, 8.322, 13.761], [0.658, 7.27, 9.822], [3.723, 9.554, 10.65], [4.379, 9.594, 14.319], [11.611, 2.75, 12.242], [7.898, 1.831, 12.949], [5.968, 4.94, 14.254], [6.955, 8.149, 12.303], [6.824, 0.94, 9.327], [0.94, 4.234, 14.028], [7.297, 1.849, 4.641], [2.083, 13.999, 3.498], [10.579, 12.689, 6.753], [12.803, 12.135, 3.133], [9.046, 12.806, 10.645], [13.074, 4.416, 11.581], [8.403, 13.364, 3.39], [6.515, 12.461, 6.472], [0.757, 1.34, 12.061], [6.835, 8.875, 5.388], [0.66, 8.027, 14.189], [4.106, 3.974, 3.895], [12.781, 1.4, 1.102], [9.309, 9.627, 2.689], [11.658, 5.022, 2.834], [2.054, 10.157, 2.893], [12.486, 4.605, 9.262], [1.201, 12.696, 0.113], [8.703, 9.982, 8.539], [5.027, 12.384, 1.995], [4.85, 1.691, 1.284], [8.956, 2.657, 1.572], [1.83, 3.591, 9.028], [4.209, 2.37, 11.777], [12.018, 10.313, 10.517], [9.537, 0.328, 7.159], [11.647, 10.445, 14.091], [7.406, 4.689, 10.469], [3.754, 13.18, 9.582], [6.644, 5.245, 6.312], [14.044, 5.91, 6.351], [3.348, 10.409, 6.775], [6.398, 9.747, 9.261], [12.927, 8.31, 2.859], [4.541, 1.739, 7.068], [11.207, 1.529, 4.277], [5.655, 13.427, 12.709], [3.222, 7.201, 6.018], [10.352, 7.049, 10.191], [0.496, 11.217, 9.255]]}}, "run_times": ["melt and quench on a learned NEP in LAMMPS, and an anneal on PET-MAD-S 1.6, 6 runs (100 atoms): 1,057 to 1,222 s each on 4 vCPUs (AMD EPYC).", "r²SCAN+rVV10 relaxation in VASP, 6 runs (100 atoms): 393 to 1,211 s each on 16 vCPUs (AMD EPYC, Intel Xeon).", "r²SCAN response to a field in VASP, with no result, 3 runs: 79 to 147 s each on 16 vCPUs (AMD EPYC, Intel Xeon).", "r²SCAN+rVV10 elastic constants in VASP, 6 runs (100 atoms): 704 to 1,380 s each on 16 vCPUs (AMD EPYC, Intel Xeon).", "HSE06 levels in VASP, 4 runs (100 atoms): 166 to 777 s each on 16 vCPUs (AMD EPYC).", "r²SCAN optical spectrum in VASP, 4 runs (100 atoms): 443 to 633 s each on 16 vCPUs (AMD EPYC, Intel Xeon).", "r²SCAN response to a field in VASP (100 atoms): 2,219 s on 16 vCPUs (Intel Xeon).", "r²SCAN+rVV10 force constants in VASP (100 atoms): 930 s on 16 vCPUs (Intel Xeon)."]}